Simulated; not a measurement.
{"formula": "Cr2PaSe6", "space_group": "C2/m", "property": "Bader charges", "method": {"name": "r²SCAN+rVV10, with Bader's analysis of the density", "program": "our DFT code", "known_error": "In our tests on over 100 crystals, our DFT code's and VASP's mean charges of an element differed by 0.01 e in the median, and by about 0.3 e at most, in perchlorates, where our DFT code's match a calculation with all the electrons."}, "notes": ["Sites are numbered by element in the order of the structure's list, and are given only where an element's atoms differ by 0.05 e or more.", "A Bader charge is not an oxidation state: in a salt it's usually smaller, and in an alloy it also counts how the atoms share the space.", "Our own script averages the atoms' charges, and gives any maximum of the density on a bond between two like atoms of a non-metal or metalloid to those atoms.", "Electrons between the atoms, as in an electride, count as an atom's unless the density has a maximum there.", "The values leave out spin–orbit coupling.", "The remaining notes are on the crystal's structure and ground state.", "Few compounds of Pa have been made, so a missing competing phase is likelier than usual.", "Without a U, r²SCAN+rVV10 can turn an insulating sulfide or selenide with moments into a metal, as r²SCAN did GaV₄S₈ in our tests, though most such metals had no gap in HSE06 either.", "r²SCAN+rVV10 can give a metal moments that are too large, or that the real one lacks, and can choose the wrong order."], "caution": "The crystal's structure or ground state is in some doubt; see the notes after the results.", "values": {"mean_charges_e": {"Cr": 1.21, "Pa": 2.13, "Se": -0.76}, "charges_of_unlike_sites_e": {"Se1": -0.62, "Se2": -0.78, "Se3": -0.87}, "mean_basin_volumes_Å3": {"Cr": 10.9, "Pa": 19.5, "Se": 29.4}}, "structure": {"cell": {"a": 13.768, "b": 3.9, "c": 8.34, "beta": 103.51}, "sites": [["Cr", "4i", 0.3303, 0, 0.6635], ["Pa", "2a", 0, 0, 0], ["Se", "4i", 0.1531, 0, 0.52], ["Se", "4i", 0.2002, 0, 0.1501], ["Se", "4i", 0.4771, 0, 0.2249]], "relaxed_in": "r²SCAN+rVV10", "starting_structure": "a calculated one from the Alexandria database"}, "ground_state": {"method": "r²SCAN+rVV10", "program": "our DFT code", "energy_above_hull_meV_per_atom": 87, "magnetic_order": "ferromagnetic", "kind_of_order_is_decided_in_this_method": false}, "notes_on_the_results": {"notes": ["The remaining notes are on the crystal's structure and ground state.", "The magnetic order is undecided, since the lowest states are too close to rank with confidence."]}, "run_times": {"this_property": ["Our DFT code, r²SCAN+rVV10 single point with Bader charges (9 atoms, 480 k-points, spin-polarised): 64 s on 16 vCPUs (Intel Xeon)."]}}